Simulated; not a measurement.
{"material": "CrGe on InGaP₂(001)", "family": "semiconductors under one contact", "design": {"semiconductor": "InGaP2", "face": "(001)", "contact": "CrGe"}, "method": "Our DFT code. The contact is strained by up to 7% to fit the semiconductor's face, in up to eight orientations. For each, the learned potential PET-MAD searches where the two crystals end and how their outer atoms lie. Cells are ranked by its interface energy plus its energy for straining 1 nm of the contact. The lowest four, of those within 0.4 J/m² of the lowest, are relaxed in r²SCAN with PAW at 480 eV. Each alternates semiconductor and contact, with no vacuum and two interfaces, which are searched separately. Unless the face is polar, its barrier is the mean of the two. The electrostatic potential in the semiconductor's middle places the bulk's HSE06 band edges against r²SCAN's Fermi level, and the result is the mean over the cells. A cell's k-mesh is shifted to leave out the zone's centre and its other high-symmetry points, so that r²SCAN's narrow gap holds the Fermi level back less. VASP supplied the edges' small steps from the k-mesh to the true extrema, and the valence edge's rise by spin–orbit coupling.", "check_against_measurements": {"summary": "The calculated electron barriers were compared with 84 published values, for cleanly laid metals and a few silicides on 16 semiconductors, and their difference between two semiconductors under one contact was 0.42 eV off (root mean square), or 0.38 eV without two partly finished cases. Diamond, SiC, GaN and ZnO were then set aside, as their barriers had been 0.6 to 1.2 eV off in separate checks of changing the contact, and on the other eleven it was 0.30 eV off, against 0.58 eV for predicting none, with barriers that were 0.16 eV too low on average, and nearly 0.4 eV on ZnS, ZnTe and CdTe. The difference between two contacts on one III–V crystal was worse than predicting none, and so was that between two nitrides or other such compounds on Si or Ge. On Ge, counting a later comparison, six of the seven contacts that were calculated under 0.35 eV measure 0.49 to 0.60. The ordered alloys, InAs, GaSb, AlSb, AlP, BP, BAs, BeTe, CdSe, the polar faces of CdS, compound contacts on any of these but Si and Ge, hole barriers, interface energies and the effect of changing the face are unchecked.", "properties": {"electron barrier": {"bar": "missed, with an error in a change of 0.42 eV, against a bar of 0.40 and 1.50 for predicting no change, once two partly finished cases are counted", "least_change_taken_as_resolved": "0.45 eV"}}, "failed": {"a barrier's change between two contacts on one III–V crystal": "an error in a change of 0.22 eV, against a bar of 0.40 and 0.17 for predicting no change", "a barrier's change between two nitrides or other such compounds on Si or Ge": "an error in a change of 0.36 eV, against a bar of 0.40 and 0.26 for predicting no change"}}, "no_result": "2 of its 2 cells gave no result, as their electrons didn't reach self-consistency, their distances or energies were impossible, or their runs were lost.", "run_times": ["structure search with the learned potential PET-MAD, 4 runs (183 to 207 atoms): 884 to 1,579 s each on 16 vCPUs (AMD EPYC)."]}